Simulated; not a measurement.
{"formula": "Li2PbSiSe4", "space_group": "Cm", "property": "relaxed structure and formation energy", "method": {"name": "r²SCAN", "program": "dft", "known_error": "On compounds other than oxides and halides in our tests, it missed measured formation enthalpies by 0.06 eV per atom and volumes by 1.6% on average. Its competing phases and elements may have used any of our builds. Put on one zero, their energies agreed within 0.13 meV per atom in nine of ten, but about one magnetic run in fifty ended in another state."}, "notes": ["A learned potential took the relaxation's first steps, and DFT finished it. No distortion of lower symmetry was looked for, except any that an order of spins or orbitals brings, so the crystal may be unstable against one.", "The values with spin–orbit coupling rest on a further run, with no atom moved. All the others leave it out. In our tests on four compounds of Pb, formation energies lay 0.12 eV per atom below measured enthalpies on average without the coupling, and 0.03 below with it.", "The hull is built from a list of measured and predicted phases of these elements, in the same method. Most of those were relaxed by a learned potential and then loosely by DFT, which in a few left the potential's cell as it was.", "Without spin–orbit coupling, which lowers free atoms of Tl, Pb, Bi and Po, the cohesive energy is too high.", "A label such as Se1 counts that element's sites, in the structure's order.", "The formation energy is relative to bcc Li, fcc Pb, diamond Si and trigonal Se.", "Our list of phases has no other structure of this formula, so none was compared.", "The gap in r²SCAN is typically 20 to 30% too narrow, by our tests.", "With spin–orbit coupling a gap in r²SCAN is usually too narrow, so it needn't be nearer the real one than the gap without."], "structure": {"cell": {"a": 8.153, "b": 9.628, "c": 6.296, "beta": 129.84}, "sites": [["Li", "4b", 0, 0.2497, 0], ["Pb", "2a", 0.0249, 0, 0.5332], ["Si", "2a", 0.4956, 0, 0.4906], ["Se", "2a", 0.1455, 0, 0.098], ["Se", "2a", 0.5162, 0, 0.8688], ["Se", "4b", 0.1593, 0.3061, 0.4999]], "relaxed_in": "r²SCAN", "before_relaxation": {"source": "a calculated one from the Open Quantum Materials Database", "space_group": "Cm", "cell": {"a": 8.101, "b": 9.679, "c": 6.307, "beta": 129.88}, "sites": [["Li", "4b", 0, 0.25, 0], ["Pb", "2a", 0.0041, 0, 0.5077], ["Si", "2a", 0.4991, 0, 0.4983], ["Se", "2a", 0.1434, 0, 0.1093], ["Se", "2a", 0.5284, 0, 0.8844], ["Se", "4b", 0.1624, 0.3062, 0.5]]}}, "values": {"formation_energy_eV_per_atom": -0.934, "energy_above_hull_meV_per_atom": 6, "cohesive_energy_eV_per_atom": 3.53, "band_gap_eV": 2.05, "gap_is_direct": false, "least_direct_gap_eV": 2.21, "density_g_per_cm3": 4.95, "volume_Å3_per_atom": 23.72, "magnetic_order": "none", "formation_energy_with_spin_orbit_eV_per_atom": -0.903, "band_gap_with_spin_orbit_eV": 1.32, "least_direct_gap_with_spin_orbit_eV": 1.44, "dimensions_of_bonding": 3, "is_polar": true, "nearest_neighbours_Å": {"Si–Se": 2.27, "Li–Se": 2.57, "Pb–Se": 3.02}, "neighbours": {"Li": "4 Se (1 at 2.57, 2 at 2.58 and 1 at 2.59 Å) [LiSe₄, with angles of 92, 94, 96 and 147°]", "Pb": "8 Se at 3.02 to 3.53 Å [PbSe₈ triangular dodecahedron]", "Si": "4 Se (2 at 2.27 and 2 at 2.28 Å) [SiSe₄ tetrahedron]", "Se1": "1 Si at 2.28 Å, 2 Li at 2.57 Å and 2 Pb at 3.02 and 3.45 Å", "Se2": "1 Si at 2.28 Å, 2 Li at 2.58 Å and 2 Pb at 3.11 and 3.53 Å", "Se3": "1 Si at 2.27 Å, 2 Li at 2.58 and 2.59 Å and 2 Pb at 3.20 and 3.41 Å"}, "shortest_distances_of_other_pairs_Å": {"Li–Pb": 3.86, "Li–Si": 3.94}, "lowest_mixture_of_other_formulas": [{"formula": "Li4SiSe4", "space_group": "P4_2/nmc", "share_of_atoms": 0.562, "formation_energy_eV_per_atom": -1.18, "structure_is_from": "our own calculations"}, {"formula": "Pb2SiSe4", "space_group": "P2_1/c", "share_of_atoms": 0.438, "formation_energy_eV_per_atom": -0.631, "structure_is_from": "the Materials Project"}], "energy_above_that_mixture_meV_per_atom": 6}, "notes_on_the_results": {"notes": ["Through its 4 Se, Li shares edges with 4 Pb, and corners with 4 Li (Li–Se–Li 138 to 139°) and 4 Si. Through its 8 Se, Pb shares edges with 8 Li and 2 Si, and corners with 8 Pb and 4 Si. Through its 4 Se, Si shares edges with 2 Pb, and corners with 8 Li and 4 Pb.", "No moments survive from a start with parallel spins.", "The band gap is indirect, from the zone-boundary point k = (1, 0, −0.5) to a point near k = (0.64, 0, −0.55). The least direct gap lies at a point near k = (0.2, 0.7, −0.45). Here k is in the reciprocal axes of the conventional cell."]}, "run_times": {"relaxation_and_ground_state": ["The learned potential PET-MAD, first guess at the structure, which DFT may not use (8 atoms): 10 s on 4 vCPUs (AMD EPYC).", "r²SCAN single point, 3 runs (8 atoms): from 9 s (60 k-points, spin-polarised) to 10 s (36 k-points) on 4 vCPUs, summing to 29 s.", "r²SCAN relaxation (8 atoms, 60 k-points, 6 steps): 27 s on 4 vCPUs (AMD EPYC).", "r²SCAN single point with band energies, 4 runs (8 atoms, 60 k-points): from 9 s (bands at 40 k-points) to 19 s (bands at 105 k-points) on 4 vCPUs, summing to 60 s.", "r²SCAN+SOC single point with band energies, 2 runs (8 atoms, 36 k-points): 8 s (bands at 12 k-points) and 9 s (with a search for the band edges over many further k-points) on 16 vCPUs.", "Together these used 13 vCPU-minutes."]}}